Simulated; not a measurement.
{"formula": "ScNb2", "space_group": "I4/mmm", "property": "relaxed structure and formation energy", "method": {"name": "r²SCAN", "program": "dft", "known_error": "On alloys and other crystals with few anions or none in our tests, it missed measured formation enthalpies by 0.05 eV per atom and volumes by 1.5% on average. Its competing phases and elements may have used any of our builds. Put on one zero, their energies agreed within 0.13 meV per atom in nine of ten, but about one magnetic run in fifty ended in another state."}, "notes": ["A learned potential took the relaxation's first steps, and DFT finished it. No distortion of lower symmetry was looked for, except any that an order of spins or orbitals brings, so the crystal may be unstable against one.", "The hull is built from a list of measured and predicted phases of these elements, in the same method. Most of those were relaxed by a learned potential and then loosely by DFT, which in a few left the potential's cell as it was.", "In our tests the cohesive energies of 22 transition metals missed by 0.4 eV per atom on average, and a compound carries its elements' errors in proportion.", "The states at the Fermi level are averaged over about 0.1 eV.", "The formation energy is relative to hcp Sc (ferromagnetic in r²SCAN, unlike the real metal; the moments lower that metal by about 40 meV per Sc atom) and bcc Nb.", "Our list of phases has no other structure of this formula, so none was compared."], "structure": {"cell": {"a": 3.451, "c": 10.13}, "sites": [["Sc", "2a", 0, 0, 0], ["Nb", "4e", 0, 0, 0.3105]], "relaxed_in": "r²SCAN", "before_relaxation": {"source": "a calculated one from the Alexandria database", "space_group": "I4/mmm", "cell": {"a": 3.45, "c": 10.135}, "sites": [["Sc", "2a", 0, 0, 0], ["Nb", "4e", 0, 0, 0.3123]]}}, "values": {"formation_energy_eV_per_atom": 0.113, "energy_above_hull_meV_per_atom": 113, "cohesive_energy_eV_per_atom": 5.52, "band_gap_eV": 0.0, "states_at_fermi_level_per_eV_per_atom": 1.03, "unenhanced_sommerfeld_coefficient_mJ_per_K2_per_mol_of_atoms": 2.44, "density_g_per_cm3": 6.35, "volume_Å3_per_atom": 20.11, "magnetic_order": "none", "dimensions_of_bonding": 3, "is_polar": false, "nearest_neighbours_Å": {"Nb–Nb": 2.73, "Sc–Nb": 3.1}, "neighbours": {"Sc": "10 Nb (8 at 3.10 and 2 at 3.15 Å) and 4 Sc at 3.45 Å", "Nb": "8 Nb (4 at 2.73 and 4 at 3.45 Å) and 5 Sc (4 at 3.10 and 1 at 3.15 Å)"}, "lowest_mixture_of_other_formulas": [{"formula": "Nb", "share_of_atoms": 0.667}, {"formula": "Sc", "share_of_atoms": 0.333}], "energy_above_that_mixture_meV_per_atom": 113}, "notes_on_the_results": {"notes": ["No lower state came from starting with parallel or opposed spins."]}, "run_times": {"relaxation_and_ground_state": ["The learned potential PET-MAD, first guess at the structure, which DFT may not use (3 atoms): 16 s on 4 vCPUs (Intel Xeon).", "r²SCAN single point, 15 runs: from 5 s (3 atoms, 512 k-points, light settings) to 17 s (6 atoms, 256 k-points, spin-polarised, light settings) on 4 vCPUs (AMD EPYC), summing to 2.4 min.", "r²SCAN relaxation (3 atoms, 800 k-points, 5 steps): 9 s on 4 vCPUs (AMD EPYC).", "r²SCAN relaxation (3 atoms, 4,000 k-points, 5 steps): 12 s on 16 vCPUs (AMD EPYC).", "r²SCAN single point with band energies (3 atoms, 800 k-points, bands at 348 k-points): 12 s on 4 vCPUs (AMD EPYC).", "Together these used 15 vCPU-minutes."]}}